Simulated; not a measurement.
{"formula": "PtAlSn", "space_group": "F-43m", "property": "plasma frequency and Fermi velocity", "method": {"name": "r²SCAN", "program": "The DFT code and BoltzTraP2 26.3.1", "known_error": "In our tests on 28 metals, its plasma frequencies missed the measured ones by 13% in the median and were mostly too high, most of all in the magnets Fe and FeSn, at 1.7 and 2.6 times the measured."}, "notes": ["BoltzTraP2 interpolated the bands from 120 irreducible k-points. The sums over the Fermi surface are at 300 K, without spin–orbit coupling. The plasma frequency is Drude's, unscreened. All electrons are taken to have one mean free path λ, which isn't calculated. Correlations that make electrons heavier are left out.", "The remaining notes are on the crystal's structure and ground state.", "r²SCAN puts grey tin, the reference for Sn, about 0.1 eV per atom too far below white tin, the metal (against the real difference in Mehl et al., arXiv:2010.07168). So a metal's formation energy can be about 0.1 eV too high for each Sn atom, as our fit to measured intermetallics also finds, with a wide scatter. That changes its energy above the hull only where elemental Sn is a competing phase."], "values": {"plasma_frequency_eV": 7.29, "rms_fermi_velocity_1e5_m_per_s": 11.1, "resistivity_times_mean_free_path_1e-16_ohm_m2": 10.7}, "structure": {"cell": {"a": 6.167}, "sites": [["Pt", "4a", 0, 0, 0], ["Al", "4c", 0.25, 0.25, 0.25], ["Sn", "4d", 0.75, 0.75, 0.75]], "relaxed_in": "r²SCAN", "starting_structure": "a calculated one from the Alexandria database"}, "ground_state": {"method": "r²SCAN", "program": "dft", "energy_above_hull_meV_per_atom": 45, "magnetic_order": "none"}, "notes_on_the_results": {"notes": ["On their own k-mesh, these sums have 0.33 states per eV and atom at the Fermi level."]}, "run_times": {"this_property": ["r²SCAN single point with band energies, 3 runs (3 atoms, 9×9×9 k-mesh): from 4 s (bands at 56 k-points) to 9 s (bands at 320 k-points) on 4 vCPUs (AMD EPYC), summing to 19 s.", "BoltzTraP2, band interpolation and Boltzmann transport, 2 runs (3 atoms, 3 bands): 7 s (56 irreducible k-points) and 7 s (120 irreducible k-points) on 4 vCPUs (AMD EPYC).", "Together these used 2.2 vCPU-minutes."]}}